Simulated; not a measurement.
{"formula": "C10H14N2O5", "space_group": "P1", "property": "relaxed structure and formation energy", "method": {"name": "r²SCAN+rVV10", "program": "dft", "known_error": "On molecular and organic crystals with hydrogen in our tests, none with a Hubbard U, it put 14 formation energies 0.1 eV per atom below their measured enthalpies, and made volumes 5% too small, on average. Its competing phases and elements may have used any of our builds. Put on one zero, their energies agreed within 0.13 meV per atom in nine of ten, but about one magnetic run in fifty ended in another state."}, "notes": ["The hull is built from a list of measured and predicted phases of these elements, in the same method. Most of those were relaxed by a learned potential and then loosely by DFT, which in a few left the potential's cell as it was.", "The formation energy leaves out zero-point energy, which matters with so much hydrogen, and in our tests those of compounds rich in N–H bonds lay 0.06 to 0.19 eV per atom below their measured enthalpies.", "The cohesive energy is relative to free atoms, and not to free molecules.", "An organic compound can lie far above the hull and still keep, since its bonds change only over high barriers.", "The groups are judged by their atoms' distances, and leave out bonds to metals.", "A label such as C1 counts that element's sites, in the structure's order.", "The formation energy is relative to graphite, H₂ molecules, O₂ molecules and N₂ molecules.", "Our list of phases has no other structure of this formula, so none was compared.", "In a crystal of molecules, the gap in r²SCAN+rVV10 was typically 35 to 45% narrower than by G₀W₀ in our tests."], "values": {"formation_energy_eV_per_atom": -0.408, "energy_above_hull_meV_per_atom": 185, "cohesive_energy_eV_per_atom": 4.72, "band_gap_eV": 3.55, "gap_is_direct": true, "least_direct_gap_eV": 3.55, "density_g_per_cm3": 1.54, "volume_Å3_per_atom": 8.45, "magnetic_order": "none", "covalent_groups_of_non_metals_per_formula_unit": {"C10H14N2O5": 1}, "dimensions_of_bonding": 0, "is_polar": true, "nearest_neighbours_Å": {"H–O": 0.97, "H–N": 1.03, "C–H": 1.09, "C–O": 1.23, "C–C": 1.35, "C–N": 1.37}, "neighbours": {"C1 and C7": "1 H at 1.09 Å, 1 O at 1.41 to 1.43 Å, 1 N at 1.47 to 1.48 Å and 1 C at 1.53 Å", "C2, C8, C10 and C17": "1 H at 1.09 Å, 1 O at 1.42 to 1.45 Å and 2 C at 1.51 to 1.53 Å", "C3 and C9": "1 O at 1.23 Å and 2 N at 1.37 to 1.38 Å", "C4 and C19": "2 H at 1.09 Å (108° apart) and 2 C at 1.52 to 1.53 Å (C–C–C 104 to 105°)", "C5 and C6": "2 H at 1.09 to 1.10 Å (108° apart), 1 O at 1.42 Å and 1 C at 1.51 Å (O–C–C 108 to 110°)", "C11 and C20": "3 H at 1.09 to 1.10 Å and 1 C at 1.49 Å", "C12 and C16": "1 H at 1.09 Å, 1 C at 1.35 to 1.36 Å and 1 N at 1.37 Å (C–C–N 123 to 124°)", "C13 and C18": "1 O at 1.24 Å, 1 N at 1.38 Å and 1 C at 1.44 Å", "C14 and C15": "3 C at 1.35 to 1.49 Å", "H1, H2, H3, H4, H5, H6, H7, H8, H11, H12, H14, H16, H17, H18, H19, H20, H21, H22, H23, H25, H26 and H27": "1 C at 1.09 to 1.10 Å", "H9": "1 N at 1.03 Å, facing 1 O at 1.74 Å (N–H···O 172°)", "H10, H15 and H24": "1 O at 0.97 to 0.98 Å, facing 1 O at 1.76 to 1.90 Å (O–H···O 157 to 167°)", "H13": "1 O at 0.98 Å, facing 1 O at 1.71 Å (O–H···O 167°)", "H28": "1 N at 1.03 Å, facing 1 O at 1.79 Å (N–H···O 171°)", "O1 and O4": "2 C at 1.41 to 1.45 Å (109 to 110° apart)", "O2, O3, O8 and O9": "1 C at 1.23 to 1.24 Å", "O5, O6, O7 and O10": "1 H at 0.97 to 0.98 Å and 1 C at 1.42 to 1.43 Å", "N1 and N3": "3 C at 1.37 to 1.48 Å", "N2 and N4": "1 H at 1.03 Å and 2 C at 1.37 to 1.38 Å (C–N–C 127°)"}, "lowest_mixture_of_other_formulas": [{"formula": "C", "share_of_atoms": 0.306}, {"formula": "(NH4)2CO3·H2O", "space_group": "Pnma", "share_of_atoms": 0.274, "formation_energy_eV_per_atom": -0.855, "structure_is_from": "OQMD"}, {"formula": "NH3·H2O", "space_group": "Pbca", "share_of_atoms": 0.226, "formation_energy_eV_per_atom": -0.675}, {"formula": "H2O", "space_group": "R-3", "share_of_atoms": 0.194, "formation_energy_eV_per_atom": -1.067, "structure_is_from": "the Materials Project"}], "energy_above_that_mixture_meV_per_atom": 185}, "structure": {"cell": {"a": 5.708, "b": 9.643, "c": 10.397, "alpha": 107, "beta": 100.12, "gamma": 99.74}, "sites": [["C", "1a", 0, 0, 0], ["C", "1a", 0.0013, 0.1338, 0.227], ["C", "1a", 0.0313, 0.9668, 0.7621], ["C", "1a", 0.0809, 0.474, 0.1052], ["C", "1a", 0.1872, 0.0897, 0.3198], ["C", "1a", 0.1998, 0.5959, 0.8623], ["C", "1a", 0.2131, 0.6376, 0.1838], ["C", "1a", 0.2303, 0.4197, 0.0002], ["C", "1a", 0.2731, 0.7494, 0.4364], ["C", "1a", 0.3502, 0.563, 0.98], ["C", "1a", 0.5052, 0.2349, 0.7224], ["C", "1a", 0.5263, 0.588, 0.3491], ["C", "1a", 0.5717, 0.6807, 0.5941], ["C", "1a", 0.6418, 0.5923, 0.476], ["C", "1a", 0.6799, 0.1379, 0.7352], ["C", "1a", 0.7535, 0.1071, 0.8531], ["C", "1a", 0.7537, 0.0215, 0.1693], ["C", "1a", 0.7787, 0.075, 0.6191], ["C", "1a", 0.7932, 0.9113, 0.041], ["C", "1a", 0.8351, 0.5099, 0.4991], ["H", "1a", 0.0713, 0.4078, 0.1737], ["H", "1a", 0.0873, 0.7111, 0.1951], ["H", "1a", 0.1115, 0.3414, 0.9025], ["H", "1a", 0.1165, 0.0824, 0.4093], ["H", "1a", 0.1527, 0.9468, 0.9904], ["H", "1a", 0.214, 0.9794, 0.2657], ["H", "1a", 0.2047, 0.5121, 0.7651], ["H", "1a", 0.2844, 0.7055, 0.8604], ["H", "1a", 0.3343, 0.8168, 0.6466], ["H", "1a", 0.3409, 0.2743, 0.0775], ["H", "1a", 0.3589, 0.1825, 0.6282], ["H", "1a", 0.4269, 0.2587, 0.8125], ["H", "1a", 0.5263, 0.1711, 0.425], ["H", "1a", 0.5323, 0.5588, 0.9616], ["H", "1a", 0.5201, 0.1448, 0.2097], ["H", "1a", 0.5665, 0.5226, 0.2548], ["H", "1a", 0.5996, 0.3415, 0.7178], ["H", "1a", 0.6265, 0.8686, 0.9586], ["H", "1a", 0.6827, 0.1471, 0.9441], ["H", "1a", 0.7059, 0.9681, 0.2437], ["H", "1a", 0.7725, 0.4216, 0.5399], ["H", "1a", 0.8492, 0.8164, 0.0627], ["H", "1a", 0.8845, 0.4591, 0.4024], ["H", "1a", 0.8681, 0.6263, 0.8117], ["H", "1a", 0.8953, 0.4674, 0.0519], ["H", "1a", 0.9985, 0.5849, 0.5747], ["H", "1a", 0.9816, 0.2451, 0.2817], ["H", "1a", 1.0093, 0.936, 0.5578], ["O", "1a", 0.0815, 0.143, 0.1051], ["O", "1a", 0.1082, 0.8151, 0.4217], ["O", "1a", 0.1912, 0.8972, 0.7737], ["O", "1a", 0.3841, 0.6791, 0.1111], ["O", "1a", 0.4114, 0.1998, 0.3609], ["O", "1a", 0.4191, 0.3561, 0.051], ["O", "1a", 0.5688, 0.0911, 0.1265], ["O", "1a", 0.6555, 0.694, 0.7162], ["O", "1a", 0.726, 0.0899, 0.5039], ["O", "1a", 0.9574, 0.5893, 0.8786], ["N", "1a", 0.346, 0.6621, 0.3273], ["N", "1a", 0.396, 0.757, 0.5646], ["N", "1a", 0.9261, 0.0264, 0.8685], ["N", "1a", 0.9445, 0.9901, 0.6408]], "relaxed_in": "r²SCAN+rVV10", "before_relaxation": {"source": "a measured one from the Crystallography Open Database", "space_group": "P1", "cell": {"a": 5.838, "b": 9.883, "c": 10.576, "alpha": 107.22, "beta": 100.2, "gamma": 98.89}, "sites": [["C", "1a", 0, 0, 0], ["C", "1a", 0.0003, 0.1331, 0.2245], ["C", "1a", 0.0275, 0.9649, 0.7635], ["C", "1a", 0.0794, 0.4769, 0.1105], ["C", "1a", 0.1794, 0.0868, 0.3175], ["C", "1a", 0.199, 0.6029, 0.8733], ["C", "1a", 0.2081, 0.6369, 0.1905], ["C", "1a", 0.2251, 0.4248, 0.0049], ["C", "1a", 0.2724, 0.7473, 0.4405], ["C", "1a", 0.3442, 0.5661, 0.9884], ["C", "1a", 0.5065, 0.2309, 0.724], ["C", "1a", 0.5183, 0.5845, 0.3522], ["C", "1a", 0.5665, 0.6771, 0.5954], ["C", "1a", 0.6336, 0.5886, 0.477], ["C", "1a", 0.681, 0.1354, 0.7375], ["C", "1a", 0.7563, 0.1071, 0.8545], ["C", "1a", 0.7567, 0.0256, 0.1675], ["C", "1a", 0.7759, 0.0708, 0.6211], ["C", "1a", 0.7959, 0.9154, 0.0407], ["C", "1a", 0.8236, 0.5051, 0.4981], ["H", "1a", 0.0793, 0.4182, 0.1719], ["H", "1a", 0.0888, 0.6997, 0.1936], ["H", "1a", 0.1186, 0.3573, 0.9167], ["H", "1a", 0.1208, 0.0832, 0.399], ["H", "1a", 0.1332, 0.9475, 0.9961], ["H", "1a", 0.2002, 0.9889, 0.2689], ["H", "1a", 0.2011, 0.5336, 0.7843], ["H", "1a", 0.2699, 0.7019, 0.8764], ["H", "1a", 0.3368, 0.806, 0.6292], ["H", "1a", 0.3378, 0.291, 0.071], ["H", "1a", 0.376, 0.1794, 0.6432], ["H", "1a", 0.4418, 0.2547, 0.8053], ["H", "1a", 0.4918, 0.162, 0.411], ["H", "1a", 0.5044, 0.557, 0.9701], ["H", "1a", 0.5278, 0.141, 0.189], ["H", "1a", 0.5618, 0.5274, 0.2744], ["H", "1a", 0.5882, 0.3206, 0.7147], ["H", "1a", 0.6492, 0.8806, 0.9663], ["H", "1a", 0.6891, 0.1448, 0.9295], ["H", "1a", 0.7142, 0.9784, 0.2344], ["H", "1a", 0.769, 0.4332, 0.5394], ["H", "1a", 0.842, 0.831, 0.0619], ["H", "1a", 0.8553, 0.4554, 0.4101], ["H", "1a", 0.8978, 0.615, 0.832], ["H", "1a", 0.9126, 0.4702, 0.065], ["H", "1a", 0.9702, 0.5723, 0.5585], ["H", "1a", 0.9772, 0.2309, 0.2755], ["H", "1a", 0.9948, 0.937, 0.5762], ["O", "1a", 0.0823, 0.1399, 0.1042], ["O", "1a", 0.1135, 0.8156, 0.4274], ["O", "1a", 0.1842, 0.895, 0.7741], ["O", "1a", 0.3768, 0.6783, 0.119], ["O", "1a", 0.4029, 0.1902, 0.3576], ["O", "1a", 0.4118, 0.36, 0.053], ["O", "1a", 0.5757, 0.0953, 0.1241], ["O", "1a", 0.6517, 0.69, 0.7156], ["O", "1a", 0.7205, 0.084, 0.5071], ["O", "1a", 0.9591, 0.595, 0.8875], ["N", "1a", 0.3396, 0.6595, 0.3319], ["N", "1a", 0.3929, 0.7531, 0.5674], ["N", "1a", 0.9267, 0.0256, 0.8694], ["N", "1a", 0.9403, 0.9871, 0.6427]]}}, "measured": ["Measured at 105 K: a = 5.838 Å, b = 9.883 Å, c = 10.576 Å, α = 107.22°, β = 100.20° and γ = 98.89° (Acta Crystallographica E, 2005; COD 2205708). The relaxed volume is 6.4% smaller. In the measured cell, the relaxed fractional coordinates put every atom but H within 0.10 Å of its measured place, and every H within 0.30 Å. A measured place of H is often rough, above all where it was found with X-rays, which hardly see H and put it too near the atom that it is bonded to."], "notes_on_the_results": {"notes": ["DFT reaches this structure both by itself and after a learned potential has taken the relaxation's first steps. No distortion of lower symmetry was looked for, except any that an order of spins or orbitals brings, so the crystal may be unstable against one.", "Its volume ends 6% smaller than in the measured structure from which it began. The calculation leaves out thermal and zero-point expansion.", "The strongest bonds, judged by their lengths, form separate C₁₀H₁₄O₅N₂ groups, and the shortest contact between those is H–O at 1.71 Å. Between atoms other than H it is O–O at 2.68 Å.", "No moments survive from a start with parallel spins.", "The band gap is direct, at the zone-boundary point k = (0, 0.5, −0.5). Here k is in the reciprocal axes of the conventional cell."]}, "run_times": {"relaxation_and_ground_state": ["The learned potential PET-MAD, first guess at the structure, which DFT may not use (62 atoms): 35 s on 4 vCPUs (Intel Xeon).", "r²SCAN+rVV10 single point, 2 runs (62 atoms, 16 k-points, spin-polarised): 13 to 14 s each on 16 vCPUs (AMD EPYC).", "r²SCAN+rVV10 relaxation, 3 runs (62 atoms): from 19 s (12 k-points, 11 steps) to 28 s (84 k-points, 2 steps) on 16 vCPUs (AMD EPYC), summing to 73 s.", "r²SCAN+rVV10 single point with band energies, 2 runs (62 atoms, 24 k-points): 11 s (bands at 16 k-points) and 42 s (bands at 82 k-points) on 16 vCPUs (AMD EPYC).", "Together these used 43 vCPU-minutes."]}}